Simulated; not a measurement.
{"formula": "SrFePdAl5", "space_group": "Imm2", "property": "plasma frequency and Fermi velocity", "method": {"name": "r²SCAN", "program": "The DFT code and BoltzTraP2 26.3.1", "known_error": "In our tests on 28 metals, its plasma frequencies missed the measured ones by 13% in the median and were mostly too high, most of all in the magnets Fe and FeSn, at 1.7 and 2.6 times the measured."}, "notes": ["BoltzTraP2 interpolated the bands from 244 irreducible k-points. The sums over the Fermi surface are at 300 K, without spin–orbit coupling. The plasma frequency is Drude's, unscreened. All electrons are taken to have one mean free path λ, which isn't calculated. Correlations that make electrons heavier are left out.", "These are the figures of the magnetic order that is given, and can change much with that order.", "The remaining notes are on the crystal's structure and ground state.", "r²SCAN puts the magnetic metals Cr, Fe and Co too low in energy beside many of their compounds, so one that has been made can seem unstable, most of all where that element is among its competing phases.", "r²SCAN can give a metal moments that are too large, or that the real one lacks, and can choose the wrong order."], "caution": "The crystal's structure or ground state is in some doubt; see the notes after the results.", "structure": {"cell": {"a": 4.047, "b": 7.372, "c": 9.981}, "sites": [["Sr", "2a", 0, 0, 0], ["Fe", "2b", 0, 0.5, 0.2375], ["Pd", "2b", 0, 0.5, 0.7629], ["Al", "2b", 0, 0.5, 0.0047], ["Al", "4d", 0, 0.1831, 0.6591], ["Al", "4d", 0, 0.1906, 0.341]], "relaxed_in": "r²SCAN", "starting_structure": "a calculated one from the Open Quantum Materials Database"}, "values": {"plasma_frequency_eV": 3.99, "rms_fermi_velocity_1e5_m_per_s": 5.77, "resistivity_times_mean_free_path_1e-16_ohm_m2": 20.4, "lowest_plasma_frequency_eV": 3.38, "highest_plasma_frequency_eV": 4.78, "resistivity_times_mean_free_path_along_best_axis_1e-16_ohm_m2": 14.0, "resistivity_times_mean_free_path_along_worst_axis_1e-16_ohm_m2": 30.0, "spin_polarisation_of_current_percent": 49}, "ground_state": {"method": "r²SCAN", "program": "dft", "energy_above_hull_meV_per_atom": 59, "magnetic_order": "ferromagnetic", "kind_of_order_is_decided_in_this_method": false}, "notes_on_the_results": {"notes": ["The plasma frequency is 4.78 eV along a, 3.66 along b and 3.38 along c, with a root mean square of 3.99.", "The resistivity times λ is 14.0 × 10⁻¹⁶ Ω m² along a, 24.0 along b and 30.0 along c, with a harmonic mean of 20.4.", "The mean plasma frequency is 3.44 eV for the majority spin and 2.02 eV for the minority spin, which add in squares. In these sums the two spins have 0.13 and 0.21 states per eV and atom, with root-mean-square velocities of 8.12 and 3.70 × 10⁵ m/s. With one relaxation time, the current's spin polarisation is 49%, in favour of the majority spin.", "The remaining notes are on the crystal's structure and ground state.", "The magnetic order is undecided, since the lowest states are too close to rank with confidence."]}, "run_times": {"this_property": ["r²SCAN single point with band energies, 3 runs (8 atoms, 576 k-points, spin-polarised): from 22 s (bands at 320 k-points) to 34 s (bands at 244 k-points) on 16 vCPUs, summing to 86 s.", "BoltzTraP2, band interpolation and Boltzmann transport, 2 runs (8 atoms): 14 s (10 bands, 98 irreducible k-points) and 16 s (11 bands, 244 irreducible k-points) on 4 vCPUs (Intel Xeon).", "Together these used 25 vCPU-minutes."]}}